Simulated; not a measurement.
{"formula": "C9H9NNaO7PS", "space_group": "P-1", "property": "spin–orbit splittings at the band edges", "method": {"name": "r²SCAN with spin–orbit coupling", "program": "dft", "known_error": "In our tests on 11 semiconductors with no atom heavier than tellurium, r²SCAN's split-off energies were typically 5% under the measured ones (in Carrier and Wei, arXiv:cond-mat/0403409), while its gaps are usually too narrow, and its spin splittings have had only one test against measurement (Sakano et al., arXiv:1205.3005)."}, "notes": ["The bands, and so the gap, were made self-consistent with spin–orbit coupling, with no atom moved.", "The crystal has an inversion, which with time reversal keeps every level twofold, so no band's spins are split.", "Coordinates of k are in the reciprocal axes of the conventional cell.", "The remaining notes are on the crystal's structure and ground state.", "The gap in r²SCAN+rVV10 is typically 20 to 30% too narrow, by our tests."], "structure": {"cell": {"a": 6.206, "b": 8.836, "c": 11.626, "alpha": 98.76, "beta": 94.27, "gamma": 103.57}, "sites": [["Na", "2i", 0.2394, 0.2773, 0.2183], ["C", "2i", 0.0188, 0.6852, 0.5605], ["C", "2i", 0.0124, 0.9478, 0.3313], ["C", "2i", 0.0613, 0.2481, 0.5405], ["C", "2i", 0.0825, 0.8738, 0.4225], ["C", "2i", 0.2003, 0.1416, 0.9352], ["C", "2i", 0.2881, 0.0691, 0.8258], ["C", "2i", 0.2836, 0.3064, 0.5925], ["C", "2i", 0.3485, 0.2412, 0.6849], ["C", "2i", 0.459, 0.8803, 0.1652], ["P", "2i", 0.2189, 0.5823, 0.8494], ["O", "2i", 0.0483, 0.2176, 0.9147], ["O", "2i", 0.0629, 0.6827, 0.8912], ["O", "2i", 0.1067, 0.4048, 0.3888], ["O", "2i", 0.1276, 0.0627, 0.2959], ["O", "2i", 0.2353, 0.7353, 0.5891], ["O", "2i", 0.2728, 0.1263, 0.032], ["O", "2i", 0.385, 0.6489, 0.77], ["N", "2i", 0.206, 0.1179, 0.7201], ["H", "2i", -0.0032, 0.2594, 0.9933], ["H", "2i", 0.0897, 0.4331, 0.7934], ["H", "2i", 0.2311, 0.9407, 0.8183], ["H", "2i", 0.2525, 0.9197, 0.4632], ["H", "2i", 0.2858, 0.6925, 0.6607], ["H", "2i", 0.3375, 0.5512, 0.9482], ["H", "2i", 0.398, 0.4007, 0.5626], ["H", "2i", 0.3846, 0.8585, 0.0747], ["H", "2i", 0.39, 0.9672, 0.2168], ["S", "2i", 0.3974, 0.6981, 0.2265]], "relaxed_in": "r²SCAN+rVV10", "starting_structure": "a measured one from the Crystallography Open Database"}, "values": {"r²SCAN_gap_without_the_coupling_eV": 2.09, "r²SCAN_gap_with_the_coupling_eV": 2.09, "valence_top_at": "zone-boundary point k = (0, 0, 0.5)", "conduction_bottom_at": "zone-boundary point k = (0, 0.5, −0.5)", "valence_spin_splitting_meV": 0, "valence_spin_splitting_coefficient_α_eV_Å": 0, "conduction_spin_splitting_meV": 0, "conduction_spin_splitting_coefficient_α_eV_Å": 0}, "ground_state": {"method": "r²SCAN+rVV10", "program": "dft", "energy_above_hull_meV_per_atom": 240, "magnetic_order": "none"}, "notes_on_the_results": {"notes": ["Without the coupling, neither edge is a threefold level that lies clear of the other bands, so no split-off energy is given."]}, "run_times": {"this_property": ["r²SCAN single point, 2 runs (58 atoms): 11 s (16 k-points) and 30 s (72 k-points) on 16 vCPUs (AMD EPYC).", "r²SCAN single point with band energies, 3 runs (58 atoms, 16 k-points): from 19 s (bands at 30 k-points) to 44 s (bands at 110 k-points) on 16 vCPUs (AMD EPYC), summing to 85 s.", "r²SCAN+SOC single point with band energies (58 atoms, 16 k-points, with a search for the band edges over many further k-points): 40 s on 16 vCPUs (AMD EPYC).", "Together these used 44 vCPU-minutes."]}}